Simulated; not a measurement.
{"property": "capture of carriers at a defect's level", "host": "α-quartz SiO₂", "formula": "SiO2", "space_group": "P3_221", "defect": "F on a site of O next to Mg on a site of Si", "symbol": "F_O–Mg_Si", "level": "(0/-1)", "series": ["Capture at the levels of F_O–Mg_Si in α-quartz SiO₂", "Capture at the (0/-1) level of F_O in α-quartz SiO₂, alone and with a neighbouring defect", "Capture at the (0/-1) level of Mg_Si in α-quartz SiO₂, alone and with a neighbouring defect"], "method": "Every value is calculated by DFT, and not measured, in our plane-wave PAW DFT code. Each is under its method's name: the screened hybrid HSE06; DD-r²SCAN, which is r²SCAN with a share of 1/ε∞ = 0.417 of unscreened exact exchange; the middle-range hybrid HISS; or plain r²SCAN, whose gap is too narrow. The cell has 144 sites, on r²SCAN's lattice, with one mean-value k-point and smooth cutoffs centred on 510 eV (HSE06 and HISS) and 570 eV (DD-r²SCAN and r²SCAN). Each charge's start came from a search of many sites, shapes and spins in r²SCAN and HSE06, on an earlier build. HSE06 relaxed those starts. To find two states that a downhill path joins, one charge's structure is then given the other charge and relaxed. Each method relaxed both states at those spins, and followed each along the line through the minima, with closed shells kept unpolarised. Lower electronic states were searched for at both minima's structures, and not at the other points. The points take a looser SCF tolerance than the default, which moved a test's energy by under 0.2 meV. Where the carrier leaves its orbital on the defect, the difference of the two curves is extended as a straight line. Levels have Kumagai and Oba's correction (Phys. Rev. B 89, 195205), and count from that method's own band edges. The ions beyond the cell are added, as a second vibration that a point charge displaces, to the relaxation energies, Huang–Rhys factors, light, barriers and cross-sections. Cross-sections follow Alkauskas, Yan and Van de Walle (Phys. Rev. B 90, 075202), on each method's anharmonic curves. All take HSE06's electron–phonon coupling with the bands within 26 meV of the edge, uncorrected for the cell's charge, and a point charge's Sommerfeld factor at HSE06's harmonic mean mass. That analysis is by our own code. There is no spin–orbit coupling, dispersion term, vibrational entropy or narrowing of the gap by vibrations.", "lab_check": {"result": "This kind missed most of the marks that were set before it was compared with measurements. Only its levels passed. The figures are HSE06's, mostly for Si, Ge and GaN, and no gate oxide or silicon nitride was checked.", "levels": "Passed in HSE06 and DD-r²SCAN, and missed in the other two. 55 of 57 were found, and missed by 0.13 eV on average (10% of the gap), and by up to 0.67. DD-r²SCAN's missed by 0.13, HISS's by 0.18 and r²SCAN's by 0.28. Differences within a host missed by 0.14 eV, which is 90% of their mean size, though those over 0.2 eV had the right sign in 93% of pairs. The only three in oxides (Ga₂O₃ and ZnO) were all about 0.4 eV too shallow (34 to 71% of their depth). HSE06's gaps of GaN and AlN are 8% too narrow, and the other hybrids' 5 to 16% too wide. Oxides' gaps may be further off.", "relaxation_energies": "Missed. 20 were too large by 0.17 eV on average (53% of the measured mean), as an offset and not a factor, and the other hybrids' were larger still. In GaN about 0.07 eV of that comes from how the measured ones are defined. Changes within a host were good to 28%, and those over 0.1 eV had the right sign in 96% of pairs. Ten phonon energies were 37% too low, largely as they leave out the ions beyond the cell.", "light": "Missed. All 16 energies were too low, by 0.45 eV on average (17%; DD-r²SCAN's missed by 12% and HISS's by 11%) and by up to 1.3 in ZnO, though changes over 0.2 eV within a host all had the right sign. Ten widths in GaN were within 11% on average, but their order was unreliable.", "cross_sections": "Missed badly. 30 of 44 got a value. The 16 that release under three times their relaxation energy were off by a median factor of 10, and by up to 10⁵. The other 14 were off by a median factor of about 6,000, and by up to 10¹⁰ or more, nearly all too low, as were all 7 at attractive centres.", "barriers": "Missed. The cross-sections' own had a value for only 11, which missed by 0.02 eV on average, or as much as their size. Of the 16 classical barriers on the curves, 8 were under 0.1 eV, and the rest were 0.12 to 2.3 eV. So a high barrier or a small cross-section here doesn't show that the real capture is slow."}, "known_error": "A random sample, of 69 levels of 25 defects, was repeated in HSE06 in a cell about twice as large, at one k-point. In gaps over 2 eV the levels moved by 0.3% of the gap on average, the relaxation energies by 1.5% of their mean and the barriers by 5% of theirs. In narrower gaps those were 1.3%, 7% and 27%, the last mostly in a few cases. Cross-sections typically moved under twofold, but at worst by over 10⁵ (in Ge). By the later, fuller set of those repeats, about one in nine distances between the minima, and one in seven Huang–Rhys factors, moved by 10% or more. Searching 26 crossings in all coordinates changed their barriers by about 20% of their mean, and lowered 5 by over 0.1 eV. In a small cell, VASP's HSE06 repeated 172 sums of the two relaxation energies to 0.3% of their mean in the wider gaps, and to 0.5% in the narrower. In one more it ended in another electronic state, and was 55% higher. A barrier that rests on an extended curve is rough. Searching 61 defects again, with three times the random moves, found a lower state at 7 of their 183 stable charges (4%).", "definitions": "Q is the mass-weighted distance along the straight line from the higher charge's minimum (x = 0) to the lower's (x = 1). A charge's relaxation energy is its energy at the other's structure above its own minimum. Its phonon energy is from the cell's curvature along Q about that minimum, and its Huang–Rhys factor counts the phonons in its relaxation. A barrier on the curves is the least classical energy at which the two states meet, with the carrier at its band's edge. Tunnelling or a crossing off the line can make a real activation energy far lower, and a repulsive centre's field adds to it. Marcus's is (released − λ)²/4λ, for the mean relaxation energy λ, where the two are within twofold. A capture is inverted if it releases more than the final charge's relaxation energy. Light's energies are vertical ones, between the level and that band's edge. They're given where they lie in the gap and both charges keep the carrier on the defect, and don't show that it glows. A width is at half height, for a Gaussian. It takes one vibration along the line for all those in the cell, and so is narrower than they would give wherever soft and stiff ones both take part. A cross-section is for direct capture by many phonons alone, into one final structure, and is the coefficient over √(3kT/m), with the density-of-states mass. It leaves out capture through excited or hydrogen-like states, other vibrations, Auger capture and light, so a real one can be far larger. The carrier is taken to be in its band, though many oxides trap holes by themselves. A host's atom between the sites, with an empty site beside it, has sometimes just swung aside by about 1 Å, with its bonds whole. A small v is a vacancy.", "notes_with_values_in_HSE06_unless_they_name_another_method": ["Some of these results are doubtful; see the notes after them."], "band_gap_eV": {"HSE06": 7.82, "DD-r²SCAN": 10.58, "HISS": 8.97, "r²SCAN": 6.61}, "level_above_valence_band_eV": {"HSE06": 1.93, "DD-r²SCAN": 3.72, "HISS": 2.56, "r²SCAN": 1.29}, "distance_between_the_minima_u½Å": {"HSE06": 4.33, "DD-r²SCAN": 2.48, "HISS": 2.48, "r²SCAN": 2.91}, "longest_move_of_an_atom_Å": {"HSE06": 0.44, "DD-r²SCAN": 0.22, "HISS": 0.22, "r²SCAN": 0.29}, "part_of_each_relaxation_energy_from_ions_beyond_the_cell_eV": 0.33, "states": [{"charge": 0, "net_spin_μB": 1, "structure_in_HSE06": "One F lies on a 2-fold site of O, with 1 Si at 1.62 Å and 1 Mg at 1.96 Å. One Mg lies 0.34 Å from a 4-fold site of Si, with 3 O at 1.80 to 1.90 Å and 1 F at 1.96 Å. Those two atoms are 1.96 Å apart.", "relaxation_energy_eV": {"HSE06": 0.96, "DD-r²SCAN": 1.55, "HISS": 1.4, "r²SCAN": 0.66}, "phonon_energy_meV": {"HSE06": 21, "DD-r²SCAN": 38, "HISS": 38, "r²SCAN": 20}, "Huang_Rhys_factor": {"HSE06": 32.0, "DD-r²SCAN": 35.0, "HISS": 31.0, "r²SCAN": 19.0}}, {"charge": -1, "net_spin_μB": 0, "structure_in_HSE06": "One F lies on a 2-fold site of O, with 1 Si at 1.60 Å and 1 Mg at 2.07 Å. One Mg lies 0.31 Å from a 4-fold site of Si, with 3 O at 1.83 to 1.86 Å and 1 F at 2.07 Å. Those two atoms are 2.07 Å apart.", "relaxation_energy_eV": {"HSE06": 1.57, "DD-r²SCAN": 1.69, "HISS": 1.67, "r²SCAN": 1.04}, "phonon_energy_meV": {"HSE06": 23, "DD-r²SCAN": 47, "HISS": 47, "r²SCAN": 26}, "Huang_Rhys_factor": {"HSE06": 56.0, "DD-r²SCAN": 32.0, "HISS": 31.0, "r²SCAN": 30.0}}], "electron_capture": {"reaction": "F_O–Mg_Si(0) + e⁻ → F_O–Mg_Si(-1)", "centre": "neutral", "energy_released_eV": {"HSE06": 5.9, "DD-r²SCAN": 6.86, "HISS": 6.41, "r²SCAN": 5.32}, "barrier_on_the_curves_eV": {"DD-r²SCAN": "over 2.5", "HISS": "over 2.5", "r²SCAN": "over 2.5"}, "Marcus's_barrier_eV": {"HSE06": "over 2.5", "DD-r²SCAN": "over 2.5", "HISS": "over 2.5", "r²SCAN": "over 2.5"}, "emitted_light_eV": {"HSE06": 4.33, "DD-r²SCAN": 5.17, "HISS": 4.74, "r²SCAN": 4.28}, "its_width_at_0_K_eV": {"HSE06": 0.65, "DD-r²SCAN": 0.73, "HISS": 0.73, "r²SCAN": 0.61}, "absorbed_light_that_frees_the_carrier_eV": {"HSE06": 6.86, "DD-r²SCAN": 8.41, "HISS": 7.82, "r²SCAN": 5.98}, "doubts_on_the_cross_section": "In HSE06 the capture releases over three times its relaxation energy, where one vibration gives far too little, and other routes usually take over. The coupling along the line is very weak, as it is where symmetry forbids it, so other vibrations, or a band just past the edge, may carry the capture.", "direct_multiphonon_cross_section_at_300_K_cm²": {"HSE06": "under 1e-24", "r²SCAN": "under 1e-24"}, "in_HSE06": {"coupling_eV_per_u½Å": 0.003, "coupling_taken_at": "F_O–Mg_Si(0)", "Sommerfeld_factor_at_300_K": 1.0}}, "hole_capture": {"reaction": "F_O–Mg_Si(-1) + h⁺ → F_O–Mg_Si(0)", "centre": "attractive", "energy_released_eV": {"HSE06": 1.93, "DD-r²SCAN": 3.72, "HISS": 2.56, "r²SCAN": 1.29}, "barrier_rests_on_an_extended_curve_in": "DD-r²SCAN, HISS and r²SCAN", "barrier_on_the_curves_eV": {"HSE06": "not found, as the level stops moving"}, "Marcus's_barrier_eV": {"HSE06": 0.09, "DD-r²SCAN": 0.68, "HISS": 0.17, "r²SCAN": 0.06}, "emitted_light_eV": {"HSE06": 0.97, "DD-r²SCAN": 2.17, "HISS": 1.16, "r²SCAN": 0.62}, "its_width_at_0_K_eV": {"DD-r²SCAN": 0.71}, "absorbed_light_that_frees_the_carrier_eV": {"HSE06": 3.5, "DD-r²SCAN": 5.41, "HISS": 4.23, "r²SCAN": 2.33}, "doubts_on_the_cross_section": "An attractive centre often captures much faster through its hydrogen-like states. A value over 1.0e-14 cm² passes what s-wave scattering allows at 300 K, so it only shows that the capture is very fast.", "direct_multiphonon_cross_section_at_300_K_cm²": {"r²SCAN": 1.1e-13}, "in_HSE06": {"coupling_eV_per_u½Å": 0.022, "coupling_taken_at": "F_O–Mg_Si(0)", "Sommerfeld_factor_at_300_K": 63.0}}, "agreement_between_methods": {"the_level_lies": {"in the gap's lower half": "HSE06, DD-r²SCAN, HISS and r²SCAN"}, "the_lower_barrier_on_the_curves_is": {"the hole's": "DD-r²SCAN, HISS and r²SCAN"}, "the_electron's_capture_is": {"inverted": "HSE06, DD-r²SCAN, HISS and r²SCAN"}, "the_hole's_capture_is": {"inverted": "HSE06, DD-r²SCAN, HISS and r²SCAN"}, "range_of_λ_among_the_hybrids_as_percent_of_its_mean": 24}, "atoms_in_HSE06": {"orbital_that_takes_the_carrier": "By Löwdin's projections at x = 0.5 and one k-point, which can make like atoms differ, it has 46% on O3 (mostly p) and 36% on O2 (mostly p), and 1% on the half of the atoms that is furthest from the defect.", "bonds_and_near_distances_that_change_most_Å_from_0_to_-1": ["O2–O3 2.58 → 3.18", "F1–Mg1 1.963 → 2.065", "Si3–O3 1.622 → 1.553", "O2–Si2 1.601 → 1.549", "O1–Mg1 1.797 → 1.847", "O3–Mg1 1.899 → 1.855", "Si3–O4 1.605 → 1.643"], "columns": "atom | place at x = 0, in Å from the defect's middle | move to x = 1, in Å | moments at x = 0 and 1, in μB | Bader charges likewise", "nearest_atoms": ["F1 | 0.65 -0.28 0.68 | 0.03 0.07 -0.09 | 0.00 0.00 | -0.89 -0.89", "Mg1 | -0.65 0.28 -0.68 | 0.03 0.22 -0.17 | 0.01 0.00 | 1.76 1.76", "Si1 | 1.16 -1.71 1.23 | -0.01 0.07 -0.08 | 0.00 0.00 | 3.36 3.36", "O1 | -1.55 -1.16 -1.27 | 0.03 0.08 0.07 | 0.00 0.00 | -1.66 -1.66", "O2 | -1.31 1.91 -0.12 | -0.26 -0.11 0.15 | 0.33 0.00 | -1.38 -1.66", "O3 | 0.61 1.24 -1.72 | 0.07 -0.24 -0.36 | 0.55 0.00 | -1.18 -1.66", "Si2 | -1.34 2.93 1.11 | -0.09 -0.07 0.05 | 0.02 0.00 | 3.34 3.33", "Si3 | 1.10 2.58 -2.50 | 0.04 -0.17 -0.06 | 0.02 0.00 | 3.34 3.33", "O4 | 0.10 2.98 -3.69 | 0.06 0.04 -0.04 | 0.00 0.00 | -1.67 -1.68"]}, "curves_in_HSE06": {"columns": "x | Q in u½Å | the cell's energy in eV above its own minimum, of F_O–Mg_Si(0) | of F_O–Mg_Si(-1). Brackets mark a point that the curve leaves out, as one charge's electrons are changing their state there or before it, and a dash one that wasn't obtained.", "points": ["-1.30 | -5.64 | 2.654 | 8.478", "-1.01 | -4.37 | 1.438 | 6.003", "-0.70 | -3.04 | 0.633 | 4.029", "-0.39 | -1.70 | 0.181 | 2.547", "0.00 | 0.00 | 0.000 | 1.238", "0.25 | 1.08 | 0.058 | 0.679", "0.50 | 2.16 | 0.214 | 0.297", "0.75 | 3.25 | 0.425 | 0.074", "1.00 | 4.33 | (0.627) | 0.000", "1.34 | 5.82 | (0.988) | 0.144", "1.70 | 7.35 | (1.570) | 0.613", "2.04 | 8.84 | (2.421) | 1.415", "2.39 | 10.36 | – | 2.612"]}, "host_crystal": {"primitive_cell_Å": ["4.9192 0.0000 0.0000", "-2.4596 4.2602 0.0000", "0.0000 0.0000 5.4160"], "supercell_matrix": [[-2, 1, 0], [-2, -3, 0], [2, 1, 2]], "nearest_image_Å": 13, "means_over_directions_in_r²SCAN": {"optical_permittivity": 2.4, "static_permittivity": 4.5, "mean_longitudinal_optical_phonon_meV": 124}, "masses_of_one_band_and_valley_in_HSE06": {"electron": {"density_of_states": 0.49, "harmonic_mean": 0.49}, "hole": {"density_of_states": 4.2, "harmonic_mean": 3.0}}}, "notes_on_the_results": {"notes_with_values_in_HSE06_unless_they_name_another_method": ["In HSE06 the level stops moving along the line before it reaches the valence band. An excited state, which an extended curve may follow, or other motions could still take it there, so this doesn't show that holes are captured slowly.", "In HSE06, HISS and r²SCAN the carrier changes its orbital on the defect between the minima. The curves keep to one orbital, so barriers beyond that change are less sure.", "In DD-r²SCAN and HISS an atom ended over 0.25 Å from its start, so the values are for another structure than HSE06's.", "A level that involves a strongly relaxed state can depend on the cell. "]}, "run_times": ["HSE06 relaxation and search for lower electronic states in our DFT code, 3 runs (144 atoms): 25 to 37 s each on one H100.", "HSE06 in our DFT code: both charges' relaxations, the points of both curves, and the searches for lower electronic states (144 atoms): 173 s on one H100.", "HSE06 relaxation of the perfect supercell, and band edges in the primitive cell, in our DFT code (144 atoms): 15 s on one H200.", "HSE06 electron–phonon couplings with the band edges in our DFT code (144 atoms): 118 s on one H100.", "DD-r²SCAN in our DFT code: both charges' relaxations, the points of both curves, and the searches for lower electronic states (144 atoms): 298 s on one H100.", "DD-r²SCAN relaxation of the perfect supercell, and band edges in the primitive cell, in our DFT code (144 atoms): 16 s on one H200.", "HISS in our DFT code: both charges' relaxations, the points of both curves, and the searches for lower electronic states (144 atoms): 272 s on one H100.", "HISS relaxation of the perfect supercell, and band edges in the primitive cell, in our DFT code (144 atoms): 24 s on one H200.", "r²SCAN in our DFT code: both charges' relaxations, the points of both curves, and the searches for lower electronic states (144 atoms): 701 s on 32 vCPUs (Intel Xeon 6975P-C).", "r²SCAN relaxation of the perfect supercell, and band edges in the primitive cell, in our DFT code (144 atoms): 10 s on 32 vCPUs (AMD EPYC)."]}